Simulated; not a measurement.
{"formula": "CsCuTe3", "space_group": "C2/c", "property": "electric field gradients and quadrupole couplings", "method": {"name": "r²SCAN+rVV10", "program": "dft", "known_error": "In our tests on 74 crystals, 83 quadrupole couplings of various elements lay typically 10% from the measured ones, and within 25% four times in five, though small ones can be far off."}, "notes": ["The gradients are for atoms at rest. Vzz is the tensor's principal value of largest size. A coupling is the size of eQVzz/h, for the isotope's tabulated quadrupole moment Q (Stone, IAEA, INDC(NDS)-0833, 2021). A site's number counts its element's sites in the structure's order.", "Spin–orbit coupling is left out, which can move the gradients at and beside Te. In our tests it moved some heavy elements' by next to nothing, and Bi's in Bi₂Se₃ by over half.", "The remaining notes are on the crystal's structure and ground state.", "r²SCAN+rVV10 puts Cu's and Ag's filled d levels too high, so such a compound's gap is typically 0.6 to 1.1 eV too narrow, and can close."], "values": {"sites": {"Cs": {"Vzz_1e21_V_per_m2": 1.95, "asymmetry": 0.77, "isotope": "133Cs", "quadrupole_coupling_size_MHz": 0.162, "highest_NQR_line_MHz": 0.033}, "Cu": {"Vzz_1e21_V_per_m2": -5.8, "asymmetry": 0.42, "Vzz_axis": "towards a neighbouring Te", "isotope": "63Cu", "quadrupole_coupling_size_MHz": 30.8, "highest_NQR_line_MHz": 15.9}, "Te1": {"Vzz_1e21_V_per_m2": -77.3, "asymmetry": 0.36}, "Te2": {"Vzz_1e21_V_per_m2": 66.9, "asymmetry": 0.41}}}, "structure": {"cell": {"a": 7.145, "b": 12.467, "c": 8.035, "beta": 102.14}, "sites": [["Cs", "4e", 0, 0.1887, 0.25], ["Cu", "4e", 0, 0.4827, 0.25], ["Te", "4e", 0, 0.8074, 0.25], ["Te", "8f", 0.2189, 0.443, 0.0506]], "relaxed_in": "r²SCAN+rVV10", "starting_structure": "a calculated one from the Alexandria database"}, "ground_state": {"method": "r²SCAN+rVV10", "program": "dft", "energy_above_hull_meV_per_atom": 60, "magnetic_order": "none"}, "notes_on_the_results": {"notes": ["By Löwdin's projections, Cu's d orbitals hold 9.78 electrons, and dxy + dx²−y² − (dxz + dyz)/2 − dz² is +0.08, with z along the axis of Vzz. These counts move charge from anions to cations, so they compare only between sites with like neighbours, and to about 0.03 electron. A positive imbalance makes Vzz more positive, but uneven p orbitals, which aren't counted, often outweigh it."]}, "run_times": {"this_property": ["r²SCAN+rVV10 single point with electric field gradients (10 atoms, 108 k-points): 9 s on 16 vCPUs (AMD EPYC).", "r²SCAN+rVV10 single point (10 atoms, 108 k-points): 8 s on 16 vCPUs (AMD EPYC).", "Together these used 4.5 vCPU-minutes."]}}